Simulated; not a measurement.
{"formula": "Ag4Au4In3", "space_group": "Immm", "property": "Mössbauer parameters", "of": {"nucleus": "197Au"}, "method": {"name": "r²SCAN", "program": "dft", "known_error": "Those of linear gold(I) were 11 to 38% too small, and those of square-planar gold(III) up to 1.9 mm/s off, most of all where the measured one is near zero."}, "notes": ["Spin–orbit coupling is left out, which can move the gradients at and beside Au and In. In our tests it moved some heavy elements' by next to nothing, and Bi's in Bi₂Se₃ by over half."], "values": {"sites": {"Au1": {"isomer_shift_mm_per_s": null, "quadrupole_splitting_mm_per_s": -1.41, "Vzz_1e21_V_per_m2": -13.3, "asymmetry": 0.01, "Vzz_axis": "along c (towards a neighbouring Ag)"}, "Au2": {"isomer_shift_mm_per_s": null, "quadrupole_splitting_mm_per_s": -1.28, "Vzz_1e21_V_per_m2": -12.1, "asymmetry": 0.01, "Vzz_axis": "along c (along its bonds to Au and In)"}}}, "structure": {"cell": {"a": 3.485, "b": 3.706, "c": 32.132}, "sites": [["Ag", "4i", 0, 0, 0.0901], ["Ag", "4i", 0, 0, 0.2713], ["Au", "4i", 0, 0, 0.1819], ["Au", "4i", 0, 0, 0.4535], ["In", "2a", 0, 0, 0], ["In", "4i", 0, 0, 0.3622]], "relaxed_in": "r²SCAN", "starting_structure": "a calculated one from the Alexandria database"}, "ground_state": {"method": "r²SCAN", "program": "dft", "energy_above_hull_meV_per_atom": 69, "magnetic_order": "none"}, "notes_on_the_results": {"notes": ["The parameters are for atoms at rest. Velocities are for the γ ray of 77.3 keV. The splitting has the sign of eQVzz, for the ground level's tabulated quadrupole moment Q of +547 mb (Stone, IAEA, INDC(NDS)-0833, 2021). A site's number counts its element's sites in the structure's order.", "At Au1 the isomer shift comes out as +2.28 mm/s.", "At Au2 the isomer shift comes out as +2.07 mm/s.", "By Löwdin's projections in the DFT code, Au1's d orbitals hold 9.72 electrons, and dxy + dx²−y² − (dxz + dyz)/2 − dz² is −0.01, with z along the axis of Vzz; Au2's d orbitals hold 9.71 electrons, and dxy + dx²−y² − (dxz + dyz)/2 − dz² is +0.01, with z along the axis of Vzz. These counts move charge from anions to cations, so they compare only between sites with like neighbours, and to about 0.03 electron. A positive imbalance makes Vzz more positive, but uneven p orbitals, which aren't counted, often outweigh it.", "The isomer shift is against a source in Pt, from the density at the nucleus by a straight line that is fitted to the measured shifts of 12 sites. It misses those by nearly a fifth of their range, so the shift isn't given as a value.", "The remaining notes are on the crystal's structure and ground state.", "The crystal's relaxation began in space group C2/m with 11 atoms in the primitive cell, and ended within 0.03 Å of the higher symmetry of space group Immm."]}, "run_times": {"this_property": ["r²SCAN single point with electric field gradients (11 atoms, 1,120 k-points): 2.6 min on 4 vCPUs (Intel Xeon).", "r²SCAN single point with electric field gradients on a coarser k-mesh as a check (11 atoms, 484 k-points): 80 s on 4 vCPUs (Intel Xeon).", "r²SCAN single point (11 atoms, 400 k-points): 65 s on 4 vCPUs (Intel Xeon).", "Together these used 20 vCPU-minutes."]}}